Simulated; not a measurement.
{"formula": "MgTeO4", "space_group": "P2/c", "property": "point defect", "of": {"defect": "interstitial Te"}, "method": {"name": "r²SCAN supercell at one k-point, searched from several starting structures in PBEsol, corrected for its size, and set against HSE06's band edges", "program": "VASP 6.6.1, with our DFT code for the band edges and the permittivity, and pydefect 0.10.1 for the correction"}, "notes": ["Charges from +4 to +2 were calculated, in a supercell of 96 atoms whose images lie 10.9 Å apart. There, at one mean-value k-point, away from Γ, VASP relaxed twelve defect structures with PBEsol, and then, with r²SCAN, the best at each charge that the defect held. A relaxation stops, often at its first step in the second functional, once it is predicted to gain under 4 meV more in the first or 8 meV in the second, and that gain is counted. One that runs out of steps may have up to 50 meV left. The size correction (after Kumagai and Oba) uses a static permittivity of 8.5 to 11.0 by axis.", "The remaining notes are on the crystal's structure and ground state.", "The gap in r²SCAN is typically 20 to 30% too narrow, by our tests."], "caution": "Some of these results are doubtful; see the notes after them.", "values": {"host_band_gap_eV": 3.62, "stable_charges": null, "transition_levels": [{"charges": "+4/+3", "above_valence_band_eV": null, "below_conduction_band_eV": null}, {"charges": "+3/+2", "above_valence_band_eV": null, "below_conduction_band_eV": null}, {"charges": "+2/+1", "above_valence_band_eV": 3.39, "below_conduction_band_eV": 0.23, "kind": "shallow donor"}, {"charges": "+1/0", "above_valence_band_eV": 3.56, "below_conduction_band_eV": 0.06, "kind": "shallow donor"}], "formation_energy_with_fermi_level_at_valence_band_top_eV": {"+4": -3.16, "+3": null, "+2": 1.42, "+1": 4.81, "0": 8.37}, "formation_energy_with_fermi_level_in_mid_gap_eV": null, "growth_for_these_energies": {"chemical_potentials_from_elements_at_0_K_eV": {"Te": -1.35}, "in_equilibrium_with": ["solid Mg₃TeO₆ from the Materials Project", "solid Mg₂Te₃O₈ from the Materials Project"]}, "unpaired_electrons": {"+4": 0, "+3": 1, "+2": 0}}, "structure": {"cell": {"a": 4.689, "b": 5.599, "c": 5.038, "beta": 93.11}, "sites": [["Mg", "2e", 0, 0.1525, 0.25], ["Te", "2f", 0.5, 0.6662, 0.25], ["O", "4g", 0.24, 0.1229, 0.5949], ["O", "4g", 0.2818, 0.395, 0.0665]], "relaxed_in": "r²SCAN", "starting_structure": "a calculated one from the Materials Project"}, "ground_state": {"method": "r²SCAN", "program": "our DFT code", "energy_above_hull_meV_per_atom": 0, "magnetic_order": "none"}, "notes_on_the_results": {"notes": ["Aligned by the mean electrostatic potential, HSE06's valence-band top lies 0.88 eV below r²SCAN's, and its conduction-band bottom 0.30 eV above r²SCAN's, whose gap is 2.43 eV with the supercell's settings. These values leave out spin–orbit coupling, which hardly changes the ground state's gap. Unless it is said below, a deep level stays put while those edges move, so its depth changes by that edge's shift.", "The charges' crossing (+4/+2) lies 2.29 eV above the valence-band top. The level (+2/+1) is shallow: no supercell had that charge, and a hydrogen-like model with a calculated band mass of 0.39 free-electron masses binds it by roughly 0.23 eV. The level (+1/0) is shallow: no supercell had that charge, and a hydrogen-like model with a calculated band mass of 0.39 free-electron masses binds it by roughly 0.057 eV.", "At a charge of +4, it has 4 O at 1.94 to 2.29 Å, and one Mg atom has moved 2.4 Å away from it. At a charge of +2, it has 5 O at 1.90 to 2.31 Å, and one Mg atom has moved 2.2 Å away from it. At a charge of +3 the defect has the localised electron. 28% of its orbital is on one Te, with 59% in all on six O nearby. The Te's 6 bonds to O, of 1.82 to 2.02 Å, lengthen by between 0.02 and 0.21 Å.", "By these energies the crystal can't form from O₂ at 1000 K and 1 bar (−1.10 eV for O), so the growth that needs the least of that gas is taken, whether or not it is the best. From its element at 0 K, whatever else that would form, it costs 1.35 eV less.", "The following capture's numbers are only for information, and aren't settled, since the energy of one of its two charges isn't. At a charge of +3 the defect can capture a hole from the valence-band top, which frees 1.89 eV. The atoms then move, by 1.9 amu^½ Å in mass-weighted distance, and give 1.42 eV to phonons, so the emission peaks at 0.47 eV. Of that relaxation, 0.32 eV is the correction for the cell's size, mostly for the ions' polarisation beyond it. The motion and its forces are only those within the cell. By the forces that set off that motion, the phonons' mean energy is 67 meV, and so the Huang–Rhys factor is 21. That makes the band 0.72 eV wide at half its height in the cold, and 0.78 eV at 300 K. The two states' parabolas cross 0.04 eV up, which is the classical barrier to capture without light. Any error in HSE06's gap passes into these energies.", "No run was made at a charge of +1 and 0, so a deeper state there isn't ruled out. No run was made at a negative charge, since the search stops where PBEsol shows no level of the defect's own for more electrons, so such a state isn't ruled out. The search stops at a charge of +4, though the defect has more electrons to lose. So a level may be missing, and the formation energy too high where the Fermi level is low.", "At a charge of +3 the electron is loosely trapped. In our tests such ones came out up to 1.1 eV deeper than in HSE06, so that charge's energy and levels aren't settled. That charge may be the lowest in mid-gap, so the energy there isn't settled.", "These numbers aren't settled, and are only for information. The charges that came out stable are +4, +3, +2, +1 and 0. With the Fermi level at the valence-band top, the formation energy came out at −1.27 eV at a charge of +3. A localised carrier's energy is from an orbital of the distorted cell without it, and moves with its band edge from r²SCAN to HSE06. Counted from the valence-band top, the runs put the level (+4/+3) at 1.89 eV and the level (+3/+2) at 2.69 eV. In mid-gap the formation energy came out at 4.07 eV.", "With the Fermi level less than 0.79 eV above the valence-band top its energy is below zero, so it would form until it had pushed the Fermi level back.", "The size correction reaches 4.1 eV, so the energy at a charge of +4 is less sure. Only its likeliest places were calculated, so a lower one may have been missed. At a charge of +4 and +2 it has pushed one Mg so far that it may have taken that atom's site, and left that atom as the interstitial. The two may then cost less apart. Only the nearest neighbours are listed, so longer bonds may be left out. HSE06 often makes so wide a gap too narrow, by a few tenths of an eV or, in the widest, by over 2 eV, so levels may lie further from one edge or both than is given, and one just inside the true gap may be missed. The edges' error also passes into the formation energies of charged states, and of those with a shallow or localised carrier."], "on_the_method": {"known_error": "This sort of defect wasn't checked systematically, but donors' levels deeper than 0.1 eV were 0.4 eV from measured ones on average, and anion vacancies' 0.6 eV; formation energies were 0.5 eV off for Schottky and Frenkel pairs, nearly all in halides, and a like calculation of neutral oxygen vacancies was 0.8 eV off."}}, "run_times": {"this_property": ["Our DFT code, r²SCAN single point (12 atoms, 72 k-points): 8 s on 4 vCPUs (Intel Xeon Platinum 8488C).", "Our DFT code, HSE06 single point with band energies (12 atoms, 72 k-points, bands at 1 k-point): 50 s on 16 vCPUs (Intel Xeon).", "Our DFT code, r²SCAN single point with band energies (12 atoms, 160 k-points, bands at 4 k-points): 12 s on 4 vCPUs (Intel Xeon).", "Our DFT code, r²SCAN DFPT Γ-point phonons, permittivity and Born charges with their ground state (12 atoms, 108 k-points, further k-points of its own for the field's response): 76 s on 4 vCPUs (AMD EPYC).", "pydefect, finite-size charge corrections, 23 runs: 2 to 4 s each on 4 vCPUs, summing to 62 s.", "Its runs, timed or not, include those on the perfect crystal, and any on an element, but not those behind its hull of competing phases."]}}